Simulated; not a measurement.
{"step": "Ru(PF2)2(PF3)2* → Ru(PF2)2(PF3)* + PF3*", "face": "Ru(0001)", "about": "Part of a network of reactions for the thermal atomic layer deposition of Ru on itself. The slab was cut from the crystal at rev-vdW-DF2's lattice (a = 2.711, c = 4.276 Å), and is 6.4 Å thick, with its lowest 50% of atoms held. In rev-vdW-DF2's tests of this slab with Cl, CO and an adatom, a finer k-mesh than the energies' moved an energy of adsorption by up to 0.01 eV (0.5%), a wider cell (where the site was the same) by 0.01 eV (0.6%), and more held layers by 0.07 eV (3.3%), where the percentages are of those energies' mean size.", "method": "Plane-wave PAW DFT in our DFT code. rev-vdW-DF2 made the structures and vibrations, from starts that learned potentials proposed, and r²SCAN+rVV10, optB88-vdW and RPBE are single points on those structures. optB88-vdW is close kin to rev-vdW-DF2, so their agreement shows little, and RPBE has no dispersion, so it binds large fragments too weakly. A star marks what is adsorbed. Each fragment is alone in its cell on a clean face, where a film that grows is crowded and rough. Energies are electronic, with no zero-point energy unless they say so. The slab is Ru100, with its lowest 50 atoms held, in a cell of 1.59 nm² by 25 Å, with a dipole correction. Its k-mesh is 2×2 shifted for structures and 3×3 shifted for energies, which are extrapolated from a Gaussian smearing of 0.2 eV. Each energy had a search for lower electronic states. rev-vdW-DF2's also tested for a magnet, and the other methods have spin only where it found one. Wavenumbers are with the slab held still, so by the reduced mass the stretch of a bond to one of its atoms is too low, by up to about half where that atom is much the lighter. Reactants and products are each at their lowest found, and apart, from runs that aren't among those timed here. Atoms count as bonded within 1.22 times the sum of their covalent radii plus 0.1 Å, and hollows of different stacking aren't told apart.", "search": "The learned potential PET-MAD began 36 scans and 80 guesses with the bonds half made, and refined the lowest, which it also tried at 24 other places. Another learned potential climbed from 32 copies of the lowest tops. DFT tried 1 of the lowest paths, and a lower one may exist. Moves between sites and conformers are taken to be faster than the step. One calculator jumped between all these structures, which is the likely cause of any warning on its trajectory's energy.", "known_errors": ["Against 15 barriers of small molecules on Ru, Rh, Ir and NiAl, derived from measurements (three are those of functionals that match molecular beams, one of them RPBE), the mean absolute error was 0.41 eV (46% of the mean size) in rev-vdW-DF2, 0.50 (55%) in r²SCAN+rVV10, 0.35 (39%) in optB88-vdW and 0.16 (18%) in RPBE. On average rev-vdW-DF2 put the 7 from the gas 0.56 eV (77%) too low, the 5 splittings on the surface 0.29 eV (31%) too low and the 3 recombinations 0.28 eV (22%) too high. In rev-vdW-DF2, 29 differences between them of over 0.2 eV (0.87 on average) were 58% off, and 86% had the right sign. So rev-vdW-DF2 missed our pass mark (0.2 eV and 25%, with differences under 50% off and 85% right in sign). RPBE met it. Trends between faces are barely tested. No measured case had a halogen, a precursor or a large ligand, or was on Mo or a silicide.", "In all 26 whole reactions that were checked against tabulated enthalpies (of metal halides, carbonyls and RuO₄), all four methods put the way from the gaseous precursor to the film too far uphill, by a mean 1.6 to 1.9 eV a molecule (47% to 57% of the mean size). Their spread doesn't show this error, and how it's shared among the steps is unknown.", "A random 162 steps were searched again on PET-MAD alone, about three times as hard and from another seed. In rev-vdW-DF2 its top was over 0.1 eV lower (about 14% of a typical barrier) in 24, and that much higher in 11. Only 10 of the lower ones were converged saddles that lead to the products, and those were at most 0.5 eV lower.", "As a test of the program alone, VASP made r²SCAN+rVV10 single points on the same structures for 1099 steps of smaller fragments without spin. Its barriers differed from our DFT code's by a mean 0.004 eV (0.6% of their mean size), and by at most 0.03."], "outcome": "The top is a saddle that was converged on DFT's forces, with a negative curvature along its mode. DFT relaxations from its two sides gave the structures before and after it. Those could stop at 0.05 eV/Å, so either may be a shelf and no true minimum.", "top_above_the_reactants_eV": {"rev-vdW-DF2": 0.65, "r²SCAN+rVV10": 0.57, "optB88-vdW": 0.68, "RPBE": 0.82, "range": "0.25 eV, 37% of their mean size (0.11 eV without RPBE)"}, "reaction_energy_eV": {"rev-vdW-DF2": -0.35, "r²SCAN+rVV10": -0.48, "optB88-vdW": -0.28, "RPBE": -0.28, "range": "0.20 eV, 58% of their mean size (0.20 eV without RPBE)", "signs": "agree"}, "rates": {"about": "By transition-state theory, at kT/h over the highest in free energy of the top and the two sides, with no tunnelling, diffusion or count of equivalent paths. Where two fragments meet, a constant is per site, and is to be multiplied by both coverages. The adsorbate's atoms vibrate harmonically on a rigid slab, with imaginary modes and those under 50 cm⁻¹ raised to that, which understates the entropy of what is loosely bound.", "°C": [200, 300, 400], "forward": {"rev-vdW-DF2_zero_point_change_to_the_top_eV": -0.03, "rev-vdW-DF2_prefactor_over_the_top_at_300_°C_per_s": "2.3e+12", "log10_rate_constant_per_s": {"rev-vdW-DF2": [5.7, 6.9, 7.7], "r²SCAN+rVV10": [6.6, 7.6, 8.3], "optB88-vdW": [5.4, 6.6, 7.5], "RPBE": [3.9, 5.4, 6.5], "range": [2.7, 2.2, 1.8], "range_without_RPBE": [1.2, 1.0, 0.8]}}, "backward": {"rev-vdW-DF2_zero_point_change_to_the_top_eV": 0.01, "rev-vdW-DF2_prefactor_over_the_top_at_300_°C_per_s": "8.4e+11", "log10_rate_constant_per_s": {"rev-vdW-DF2": [1.3, 3.1, 4.4], "r²SCAN+rVV10": [0.7, 2.7, 4.0], "optB88-vdW": [1.6, 3.4, 4.6], "RPBE": [0.2, 2.2, 3.7], "range": [1.4, 1.2, 0.9], "range_without_RPBE": [0.9, 0.7, 0.6]}}}, "in_rev-vdW-DF2": {"apart": {"Ru(PF2)2(PF3)2*": "Ru to 3 Ru; P to 3 Ru; P to 2 Ru", "Ru(PF2)2(PF3)*": "Ru to 3 Ru; P to 1 Ru; P to 3 Ru (×2)", "PF3*": "P to 1 Ru"}, "along_the_path": {"before": {"eV_against_the_top_on_the_structures_mesh": -0.23, "parting_Ru1–P7_Å": 2.42, "bonded": "Ru to 3 Ru; F to 1 Ru; P to 1 Ru (×2); P to 2 Ru"}, "top": {"eV_against_the_top_on_the_structures_mesh": 0.0, "parting_Ru1–P7_Å": 2.9, "bonded": "Ru to 3 Ru; P to 2 Ru (×3)"}, "after": {"eV_against_the_top_on_the_structures_mesh": -0.82, "parting_Ru1–P7_Å": 4.21, "bonded": "Ru to 3 Ru; P to 1 Ru; P to 3 Ru (×2)"}}, "at_the_top": {"bonds_to_the_slab_Å": {"Ru1–Ru(s)": [2.67, 2.76, 2.83], "P7–Ru(s)": [2.25, 2.63], "P11–Ru(s)": [2.27, 2.94], "P14–Ru(s)": [2.28, 2.71]}, "own_bonds_Å": {"Ru1–P3": 2.22, "F2–P3": 1.57, "P3–F4": 1.57, "P3–F5": 1.57, "Ru1–P7": 2.9, "F6–P7": 1.63, "P7–F8": 1.59, "P7–F9": 1.64, "Ru1–P11": 2.26, "F10–P11": 1.61, "P11–F12": 1.62, "Ru1–P14": 2.26, "F13–P14": 1.61, "P14–F15": 1.66}, "bader_charge_e": -0.44, "bader_charges_e": {"Ru1": 0.05, "F2": -0.78, "P3": 2.44, "F4": -0.78, "F5": -0.78, "F6": -0.79, "P7": 2.08, "F8": -0.79, "F9": -0.79, "F10": -0.8, "P11": 1.48, "F12": -0.8, "F13": -0.79, "P14": 1.41, "F15": -0.79}, "work_function_eV": {"clean": 5.29, "with_it": 5.66}, "d_band_centre_of_the_bonded_atoms_when_clean_eV": -1.46, "largest_move_of_a_slab_atom_Å": 0.23, "wavenumbers_cm-1": "94i 22 30 38 43 56 74 78 87 106 113 118 157 166 171 174 179 182 187 190 192 195 249 257 287 298 352 354 358 377 388 394 420 478 491 625 647 686 709 727 738 786 841 847 863", "structure_Å": "Ru1 0.00 0.00 2.31; F2 -1.61 -1.02 5.02; P3 -0.37 -0.22 4.49; F4 0.75 -0.92 5.35; F5 -0.52 1.08 5.36; F6 4.39 -0.20 2.55; P7 2.84 -0.51 2.13; F8 2.74 -1.73 3.14; F9 2.32 0.66 3.15; F10 -2.06 2.34 3.19; P11 -1.96 1.10 2.16; F12 -3.16 0.25 2.86; F13 0.23 -3.06 3.31; P14 -0.36 -2.22 2.07; F15 -1.93 -2.64 2.45; Ru(s) -1.12 -0.67 -0.02; Ru(s) 1.67 -0.68 0.22; Ru(s) 0.24 1.68 0.04; Ru(s) 4.39 -0.71 0.01; Ru(s) -2.48 1.67 0.02; Ru(s) 0.24 -3.05 0.04"}}, "notes": ["Whatever has over nine atoms other than H is in a wider cell than the rest. Each energy is taken against its own cell's clean slab."], "doubts": ["Some of these results are doubtful; see the notes after them."], "notes_on_the_results": {"doubts": ["Ru(PF2)2(PF3)* has a ligand that touches its Ru only by another atom than the usual P, which is 3.34 Å away."]}, "run_times": ["a search for a fragment's poses with the learned potential PET-MAD (115 atoms): 1,567 s on 16 vCPUs (AMD EPYC).", "a search for a step's saddles with the learned potential PET-MAD (115 atoms): 7,200 s on 16 vCPUs (AMD EPYC).", "rev-vdW-DF2 search for a saddle and its ends in our DFT code, with the learned potential PET-MAD choosing the steps (115 atoms): 1,562 s on 16 vCPUs (Intel Xeon).", "rev-vdW-DF2 relaxation of a slab in our DFT code (100 atoms): 82 s on 16 vCPUs (AMD EPYC).", "rev-vdW-DF2 single point on a slab in our DFT code, with a search for lower electronic states, 3 runs (100 to 115 atoms): 47 to 2,802 s each on 16 vCPUs (AMD EPYC, Intel Xeon).", "r²SCAN+rVV10 single point on a slab in our DFT code, with a search for lower electronic states, 2 runs (100 to 115 atoms): 266 to 957 s each on 16 vCPUs (AMD EPYC, Intel Xeon).", "optB88-vdW single point on a slab in our DFT code, with a search for lower electronic states, 2 runs (100 to 115 atoms): 78 to 334 s each on 16 vCPUs (AMD EPYC, Intel Xeon).", "RPBE single point on a slab in our DFT code, with a search for lower electronic states, 2 runs (100 to 115 atoms): 54 to 84 s each on 16 vCPUs (AMD EPYC).", "searches for saddles and their ends with a learned potential, and not DFT (115 atoms): 22 s on one shared H100.", "rev-vdW-DF2 force constants of an adsorbate by finite differences in our DFT code, 3 runs (115 atoms): 920 to 2,944 s each on 16 vCPUs (AMD EPYC, Intel Xeon)."]}